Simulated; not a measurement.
{"formula": "NiCoRhO4", "space_group": "P4_122", "property": "magnetic ground state among collinear orders", "method": {"name": "r²SCAN+U (U = 2.4 eV on Ni and 2.3 eV on Co)", "program": "dft", "known_error": "On oxides and halides with a U in our tests, it told rightly whether a magnet has a net moment or is an antiferromagnet in 158 of 184, missed measured ordered moments by 0.3 μB on average, and gave an order to 10 of 11 that really have none. Its competing phases and elements may have used any of our builds. Put on one zero, their energies agreed within 0.13 meV per atom in nine of ten, but about one magnetic run in fifty ended in another state."}, "notes": ["The moments are spins alone, and a site's is that within a sphere whose radius is about 0.4 of its atom's shortest bond. That holds only a third to three quarters of a 4d or 5d ion's spin.", "A label such as O1 counts that element's sites, in the structure's order."], "caution": "Some of these results are doubtful; see the notes after them.", "values": {"magnetic_order": "ferrimagnetic", "kind_of_order_is_decided_in_this_method": false, "net_moment_μB_per_formula_unit": 2.0, "magnetisation_T": 0.31, "site_moments_μB": {"Ni": -1.58, "Co": 2.53, "Rh": 0.41, "O1": 0.07, "O2": 0.08}, "spin_polarisation_at_fermi_level_percent": -100, "whole_band_gap_of_the_insulating_spin_eV": 2.24, "list_of_orders": [{"order": "the ground state's order (spins opposed in none of the Ni–Ni pairs at 2.95 Å, all of the Co–Ni pairs at 3.45 Å and none of the Co–Co pairs at 3.63 Å)", "energy_meV_per_magnetic_atom": -6.5}, {"order": "spins opposed in none of the Ni–Ni pairs at 2.95 Å, half of the Co–Ni pairs at 3.45 Å and all of the Co–Co pairs at 3.63 Å", "energy_meV_per_magnetic_atom": -5.2}, {"order": "spins opposed in none of the Ni–Ni pairs at 2.95 Å, half of the Co–Ni pairs at 3.45 Å and half of the Co–Co pairs at 3.63 Å", "energy_meV_per_magnetic_atom": -3.9}, {"order": "parallel spins on Ni and Co with Rh opposed", "energy_meV_per_magnetic_atom": 0}, {"order": "spins opposed in all of the Ni–Ni pairs at 2.95 Å, half of the Co–Ni pairs at 3.45 Å and all of the Co–Co pairs at 3.63 Å", "energy_meV_per_magnetic_atom": 8.9}]}, "structure": {"cell": {"a": 5.929, "c": 8.461}, "sites": [["Ni", "4a", 0, 0.2441, 0], ["Co", "4c", 0.2502, 0.2502, 0.375], ["Rh", "4b", 0.5, 0.2436, 0], ["O", "8d", 0.015, 0.2554, 0.7603], ["O", "8d", 0.2549, 0.4802, 0.9887]], "relaxed_in": "r²SCAN+U (U = 2.4 eV on Ni and 2.3 eV on Co)", "starting_structure": "a calculated one from the Open Quantum Materials Database"}, "ground_state": {"method": "r²SCAN+U", "program": "dft", "energy_above_hull_meV_per_atom": 25}, "notes_on_the_results": {"notes": ["By their coarse meshes of k-points, the list's energies can be several meV off.", "The polarisation is averaged over about 0.1 eV, and is negative since it favours the minority spin.", "The magnetic order is undecided, since the lowest states are too close to rank with confidence. One of them has a net moment of 1.0 μB per formula unit, and the values are for another. Spins are parallel out to 2.94 Å, and opposed in all of the Co–Ni pairs at 3.45 Å and in all at 3.51 Å.", "This is the lowest state found from 61 collinear starts. The list's distances and energies, per Ni or Co atom, are from rougher runs with fewer k-points, on the structure relaxed from parallel spins. With the two compared states relaxed and with the full k-points, this state lies 9.5 meV per Ni or Co atom below the state whose large Ni and Co spins are parallel. The list leaves out further states, from −2.1 up.", "The electrons with a U may settle in several states, and this is the lowest that a search found in this cell.", "The ground state's Fermi level lies about 0.4 eV below a gap of about 1.6 eV, with 4 holes between them for every 28 atoms. It is a half-metal, with its gap in the majority spin.", "The crystal comes out as a metal with its U, which suits insulators: a U favours moments, and an order of charges or orbitals that would open a gap can be missed.", "The ground state leaves out spin–orbit coupling, which is strong on Rh, and can change or remove the moments, and with them the order and any gap."]}}